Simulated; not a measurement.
{"formula": "Nb2Co2AlSb", "space_group": "I-42d", "property": "Bader charges", "method": {"name": "r²SCAN, with Bader's analysis of the density", "program": "our DFT code", "known_error": "In our tests on over 100 crystals, our DFT code's and VASP's mean charges of an element differed by 0.01 e in the median, and by about 0.3 e at most, in perchlorates, where our DFT code's match a calculation with all the electrons."}, "notes": ["A Bader charge is not an oxidation state: in a salt it's usually smaller, and in an alloy it also counts how the atoms share the space.", "Our own script averages the atoms' charges, and gives any maximum of the density on a bond between two like atoms of a non-metal or metalloid to those atoms.", "The values leave out spin–orbit coupling.", "The remaining notes are on the crystal's structure and ground state.", "r²SCAN puts the magnetic metals Cr, Fe and Co too low in energy beside many of their compounds, so one that has been made can seem unstable, most of all where that element is among its competing phases.", "In an intermetallic compound, boride, carbide or silicide of a transition metal, the gap in r²SCAN can be too wide as well as too narrow."], "values": {"mean_charges_e": {"Nb": 1.1, "Co": -1.71, "Al": 1.58, "Sb": -0.36}, "mean_basin_volumes_Å3": {"Nb": 15.4, "Co": 18.8, "Al": 8.3, "Sb": 22.3}}, "structure": {"cell": {"a": 5.827, "c": 11.654}, "sites": [["Nb", "8c", 0, 0, 0.2434], ["Co", "8d", 0.2448, 0.25, 0.125], ["Al", "4a", 0, 0, 0], ["Sb", "4b", 0, 0, 0.5]], "relaxed_in": "r²SCAN", "starting_structure": "a calculated one from the Open Quantum Materials Database"}, "ground_state": {"method": "r²SCAN", "program": "our DFT code", "energy_above_hull_meV_per_atom": 40, "magnetic_order": "none"}, "run_times": {"this_property": ["Our DFT code, r²SCAN single point with Bader charges (12 atoms, 200 k-points): 34 s on 4 vCPUs (AMD EPYC)."]}}